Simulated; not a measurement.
{"formula": "CsAsBrF3", "space_group": "P-1", "property": "elastic stiffness", "method": {"name": "r²SCAN, from the stresses under strains of about 1% with the atoms relaxed, at 0 K", "program": "dft", "known_error": "In our tests of r²SCAN on semiconductors and insulators without moments, the bulk modulus was typically 6% from the measured one (167 crystals), and the shear modulus 4%, mostly too high (57)."}, "notes": ["The constants are the independent ones, in Voigt's notation, with x along a and y in the plane of a and b.", "The remaining notes are on the crystal's structure and ground state.", "The gap of a halide in r²SCAN is typically 25 to 35% too narrow, by our tests."], "caution": "The crystal's structure or ground state is in some doubt; see the notes after the results.", "values": {"bulk_modulus_GPa": null, "shear_modulus_GPa": null, "young_modulus_GPa": null, "poisson_ratio": null, "elastically_stable": null, "elastic_constants_GPa": {"C11": 16.6, "C12": 7.8, "C13": 14.6, "C22": 23.1, "C23": 10.6, "C33": 22.8, "C44": 5.2, "C55": 4.3, "C66": 5.7, "C14": 0.7, "C15": -1.4, "C16": 1.2, "C24": -0.2, "C25": 0.1, "C26": -0.9, "C34": -4.2, "C35": 0.3, "C36": -2.8, "C45": -0.7, "C46": -0.8, "C56": 0.1}, "density_g_per_cm3": 3.9}, "structure": {"cell": {"a": 4.91, "b": 8.19, "c": 8.865, "alpha": 115.59, "beta": 97.34, "gamma": 107.05}, "sites": [["Cs", "2i", -0.0029, 0.3331, 0.1751], ["As", "2i", 0.34, 0.1476, 0.7111], ["Br", "2i", 0.5041, 0.7897, 0.5861], ["F", "2i", 0.2709, 0.7411, 0.1972], ["F", "2i", 0.3023, 0.1305, 0.9034], ["F", "2i", 0.328, 0.3852, 0.8056]], "relaxed_in": "r²SCAN", "starting_structure": "a calculated one from the Open Quantum Materials Database"}, "ground_state": {"method": "r²SCAN", "program": "dft", "energy_above_hull_meV_per_atom": 0, "magnetic_order": "none"}, "notes_on_the_results": {"notes": ["Hill's mean would give a bulk modulus of 13.5 GPa and a shear modulus of 3.0 GPa. Those may be far off, and don't count as results, since a strain in the proportions ε₁ = 1, ε₂ = 0.1, ε₃ = −1, ε₄ = −1.1, ε₅ = 0.3, ε₆ = −0.9 costs too little to tell whether the crystal is mechanically stable.", "The remaining notes are on the crystal's structure and ground state.", "Started from a learned potential's guess instead, DFT relaxes the crystal into another form, with space group C2/m and 23.91 Å³ per atom, which is 5 meV per atom lower."]}, "run_times": {"this_property": ["r²SCAN relaxation in a fixed cell for the elastic constants, 13 runs (12 atoms, 72 k-points): from 11 s (3 steps) to 28 s (5 steps) on 16 vCPUs (Intel Xeon), summing to 4.4 min."]}}